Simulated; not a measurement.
{"formula": "RbInH4", "space_group": "I4_1/a", "property": "effective masses", "method": {"name": "r²SCAN without spin–orbit coupling or phonons, as the bare bands' conductivity masses, averaged over each edge's carriers at 300 K", "program": "The DFT code and BoltzTraP2 26.3.1", "known_error": "In our tests against HSE06 with spin–orbit coupling, r²SCAN's mean masses were 8% off for the electrons of 12 semiconductors and 13% off for the holes of nine, which were mostly too light."}, "notes": ["A carrier's mass is the harmonic mean over directions.", "The distance to the next band is the least at one k-point, among the states within 0.1 eV of the edge.", "Coordinates of k are in the reciprocal axes of the conventional cell.", "The remaining notes are on the crystal's structure and ground state.", "The gap in r²SCAN is typically 20 to 30% too narrow, by our tests."], "values": {"electron_mass_mₑ": 0.5, "electron_masses_by_direction_mₑ": {"in the ab plane": 0.46, "along c": 0.59}, "electron_density_of_states_mass_mₑ": 0.54, "effective_density_of_conduction_states_at_300_K_per_cm3": 9.9e+18, "conduction_bottom_at": "Γ", "distance_to_the_next_conduction_band_eV": 0.01, "hole_mass_mₑ": 1.3, "hole_masses_by_direction_mₑ": {"in the ab plane": 1.3, "along c": 1.4}, "hole_density_of_states_mass_mₑ": 3.2, "effective_density_of_valence_states_at_300_K_per_cm3": 1.4e+20, "valence_top_at": "near k = (0.25, 0.2, 0)", "distance_to_the_next_valence_band_eV": 0.42}, "structure": {"origin_choice": 2, "cell": {"a": 5.656, "c": 13.952}, "sites": [["Rb", "4a", 0, 0.25, 0.125], ["In", "4b", 0, 0.25, 0.625], ["H", "16f", 0.0636, -0.0014, 0.6959]], "relaxed_in": "r²SCAN", "starting_structure": "a calculated one, made by putting other elements into a structure from the Materials Project or the Crystallography Open Database and relaxing it with the learned potential PET-OMat"}, "ground_state": {"method": "r²SCAN", "program": "dft", "energy_above_hull_meV_per_atom": 33, "magnetic_order": "none"}, "run_times": {"this_property": ["r²SCAN single point with band energies, 2 runs (12 atoms, 4×4×4 k-mesh): 7 s (bands at 1 k-point) and 15 s (bands at 42 k-points) on 4 vCPUs (Intel Xeon).", "r²SCAN single point with band energies, 5 runs (12 atoms, 4×4×4 k-mesh): from 6 s (bands at 151 k-points) to 18 s (bands at 320 k-points) on 16 vCPUs, summing to 55 s.", "BoltzTraP2, band interpolation and Boltzmann transport (12 atoms, 5 bands, 691 irreducible k-points): 24 s on 4 vCPUs (Intel Xeon).", "Together these used 18 vCPU-minutes."]}}